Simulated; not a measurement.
{"series": "Sr on Sb's site in different crystals", "what_changes": "the host, in order of its band gap", "about": "These values are gathered from the members' own records, and the series may have further members that aren't given here. A pair of members is compared in the methods that have both. The methods disagree on it if two put it in opposite orders, each by more than any stated margin, and it's otherwise too close to tell if one is within that margin. Signs are counted likewise. A percentage is null where the mean size is within the margin. Agreement between methods doesn't show that they're right.", "quantities": [{"quantity": "the donor level, at which it stops being positive, in eV below the conduction-band bottom", "methods_and_checks": ["Each member is one guest atom in a supercell at one k-point, corrected for the cell's size, and usually by a larger cell in r²SCAN, which in narrow gaps has four. With VASP its structures were searched for in PBEsol and relaxed in r²SCAN, with rVV10 where that is named. The hybrids HSE06 and DD-RSH-CAM, in our DFT code, start mainly from those and from each other's, and r²SCAN's levels are set against HSE06's band edges, so the three aren't independent. Spin–orbit coupling is left out. Where an element has several sites, members may be on different ones. A value that isn't settled is left out, and the members' own records have further doubts. On 104 measured levels r²SCAN was 14% of the gap off on average, which passed our mark. It missed on 3d metals on a site and in Ge. On 105 measured levels HSE06 was 13% of the gap off on average, which passed our mark. It missed on 3d metals on a site, on interstitials and in Ge. On 98 measured levels DD-RSH-CAM was 16% of the gap off on average, which passed our mark. It missed on 3d metals on a site, on interstitials, in Ge, on single acceptors, on interstitial hydrogen and on 3d metals. The tests of the method as it's run here weren't blind: the calculation, and our rules for which values count, were refined after results on those cases had been seen, though nothing was fitted to them. In earlier blind tests against measurement, all three passed our mark on hydrogen and missed it on single donors, and r²SCAN passed it on 3d metals and missed it on single acceptors. A level in the gap is never negative, so the tally of signs says nothing here."], "members": [{"member": "Sb2Te3 (R-3m)", "note": "None was found in each method."}, {"member": "BiSbTe3 (P2/m)", "note": "None was found in each method."}, {"member": "Sb2Se3 (Pnma)", "note": "It is (+1/−1) in each method.", "r²SCAN+rVV10": 1.12, "HSE06": 1.07, "DD-RSH-CAM": 1.04}, {"member": "Sb2S3 (Pnma)", "note": "It is (+1/−1) in each method.", "r²SCAN+rVV10": 1.37, "HSE06": 1.33, "DD-RSH-CAM": 1.31}], "agreement": {"margin": 0.05, "all methods": {"on_each_member's_sign": {"agree": 2, "disagree": 0}, "on_each_pair's_order": {"agree": 1, "disagree": 0}}, "HSE06 against r²SCAN+rVV10": {"on_each_member's_sign": {"agree": 2, "disagree": 0}, "on_each_pair's_order": {"agree": 1, "disagree": 0}, "mean_difference": -0.045, "mean_absolute_difference_as_percent_of_the_mean_size": 3.6, "mean_absolute_difference_in_changes_between_members_as_percent_of_their_mean_size": 4.0}, "DD-RSH-CAM against r²SCAN+rVV10": {"on_each_member's_sign": {"agree": 2, "disagree": 0}, "on_each_pair's_order": {"agree": 1, "disagree": 0}, "mean_difference": -0.07, "mean_absolute_difference_as_percent_of_the_mean_size": 5.6, "mean_absolute_difference_in_changes_between_members_as_percent_of_their_mean_size": 8.0}}}, {"quantity": "the acceptor level, at which it turns negative, in eV above the valence-band top", "methods_and_checks": ["Each member is one guest atom in a supercell at one k-point, corrected for the cell's size, and usually by a larger cell in r²SCAN, which in narrow gaps has four. With VASP its structures were searched for in PBEsol and relaxed in r²SCAN, with rVV10 where that is named. The hybrids HSE06 and DD-RSH-CAM, in our DFT code, start mainly from those and from each other's, and r²SCAN's levels are set against HSE06's band edges, so the three aren't independent. Spin–orbit coupling is left out. Where an element has several sites, members may be on different ones. A value that isn't settled is left out, and the members' own records have further doubts. On 104 measured levels r²SCAN was 14% of the gap off on average, which passed our mark. It missed on 3d metals on a site and in Ge. On 105 measured levels HSE06 was 13% of the gap off on average, which passed our mark. It missed on 3d metals on a site, on interstitials and in Ge. On 98 measured levels DD-RSH-CAM was 16% of the gap off on average, which passed our mark. It missed on 3d metals on a site, on interstitials, in Ge, on single acceptors, on interstitial hydrogen and on 3d metals. The tests of the method as it's run here weren't blind: the calculation, and our rules for which values count, were refined after results on those cases had been seen, though nothing was fitted to them. In earlier blind tests against measurement, all three passed our mark on hydrogen and missed it on single donors, and r²SCAN passed it on 3d metals and missed it on single acceptors. A level in the gap is never negative, so the tally of signs says nothing here."], "members": [{"member": "Sb2Te3 (R-3m)", "note": "A hydrogen-like model gives it in each method.", "r²SCAN+rVV10": 0.0, "HSE06": 0.0, "DD-RSH-CAM": 0.0}, {"member": "BiSbTe3 (P2/m)", "note": "A hydrogen-like model gives it in each method.", "r²SCAN+rVV10": 0.0, "HSE06": 0.0, "DD-RSH-CAM": 0.0}, {"member": "Sb2Se3 (Pnma)", "note": "It is (+1/−1) in each method.", "r²SCAN+rVV10": 0.29, "HSE06": 0.37, "DD-RSH-CAM": 0.33}, {"member": "Sb2S3 (Pnma)", "note": "It is (+1/−1) in each method.", "r²SCAN+rVV10": 0.45, "HSE06": 0.51, "DD-RSH-CAM": 0.5}], "agreement": {"margin": 0.05, "all methods": {"on_each_member's_sign": {"agree": 2, "disagree": 0, "too_close_to_tell": 2}, "on_each_pair's_order": {"agree": 5, "disagree": 0, "too_close_to_tell": 1}}, "HSE06 against r²SCAN+rVV10": {"on_each_member's_sign": {"agree": 2, "disagree": 0, "too_close_to_tell": 2}, "on_each_pair's_order": {"agree": 5, "disagree": 0, "too_close_to_tell": 1}, "mean_difference": 0.035, "mean_absolute_difference_as_percent_of_the_mean_size": 18.9, "mean_absolute_difference_in_changes_between_members_as_percent_of_their_mean_size": 18.3}, "DD-RSH-CAM against r²SCAN+rVV10": {"on_each_member's_sign": {"agree": 2, "disagree": 0, "too_close_to_tell": 2}, "on_each_pair's_order": {"agree": 5, "disagree": 0, "too_close_to_tell": 1}, "mean_difference": 0.0225, "mean_absolute_difference_as_percent_of_the_mean_size": 12.2, "mean_absolute_difference_in_changes_between_members_as_percent_of_their_mean_size": 11.6}}}, {"quantity": "formation energy from the elements at 0 K, with the Fermi level in mid-gap, in eV", "methods_and_checks": ["The guest comes from its element at 0 K, and any atom that it replaces returns to its own, so no compound limits their chemical potentials. The Fermi level is in the middle of HSE06's gap, and each method has its own lowest charge there. The elements have r²SCAN's structures and magnetic orders in each method, but for weak moments and moves worth under 0.05 eV, and any change that r²SCAN found in a larger supercell is added in each. Unless it's noted otherwise, the r²SCAN and rev-vdW-DF2 values are VASP's, shifted by our DFT code's difference from it on single points in r²SCAN. The HSE06 value comes from the same code and supercells as its levels, with no dispersion forces. The rev-vdW-DF2 value comes from single points in VASP on r²SCAN's structures and spins, at each charge within 0.5 eV of the lowest in r²SCAN. HSE06's and rev-vdW-DF2's formation energies haven't been checked against measurements."], "members": [{"member": "Sb2Te3 (R-3m)", "r²SCAN+rVV10": -3.3, "HSE06": -3.25, "rev-vdW-DF2": -2.88}, {"member": "BiSbTe3 (P2/m)", "r²SCAN+rVV10": -3.28, "HSE06": -3.21, "rev-vdW-DF2": -2.82}, {"member": "Sb2Se3 (Pnma)", "r²SCAN+rVV10": -3.88, "HSE06": -3.66, "rev-vdW-DF2": -3.42}, {"member": "Sb2S3 (Pnma)", "r²SCAN+rVV10": -4.21, "HSE06": -4.01, "rev-vdW-DF2": -3.81}], "agreement": {"margin": 0.1, "all methods": {"on_each_member's_sign": {"agree": 4, "disagree": 0}, "on_each_pair's_order": {"agree": 5, "disagree": 0, "too_close_to_tell": 1}}, "HSE06 against r²SCAN+rVV10": {"on_each_member's_sign": {"agree": 4, "disagree": 0}, "on_each_pair's_order": {"agree": 5, "disagree": 0, "too_close_to_tell": 1}, "mean_difference": 0.135, "mean_absolute_difference_as_percent_of_the_mean_size": 3.7, "mean_absolute_difference_in_changes_between_members_as_percent_of_their_mean_size": 19.0}, "rev-vdW-DF2 against r²SCAN+rVV10": {"on_each_member's_sign": {"agree": 4, "disagree": 0}, "on_each_pair's_order": {"agree": 5, "disagree": 0, "too_close_to_tell": 1}, "mean_difference": 0.435, "mean_absolute_difference_as_percent_of_the_mean_size": 11.9, "mean_absolute_difference_in_changes_between_members_as_percent_of_their_mean_size": 6.5}}}]}